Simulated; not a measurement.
{"formula": "Ba2MnZrSe5", "space_group": "Cmc2_1", "property": "magnetic ordering temperature, exchange couplings and magnons", "method": {"name": "r²SCAN linear response, with a classical Monte Carlo", "program": "The DFT code and UppASD 6.0.2"}, "notes": ["The spins are turned slightly, with all the electrons free to relax, and the energy is mapped on E = −Σ J e·e over pairs of unit vectors, so a positive J favours parallel spins.", "The magnons are from linear spin-wave theory without anisotropy.", "The Curie–Weiss temperature is much rougher than an ordering temperature, and can have the wrong sign where couplings compete.", "A coupling's neighbours are the number of such pairs that an atom of its first site has, on average.", "With the same couplings, quantum spins S would have mean-field and Curie–Weiss temperatures (S + 1)/S times as large as these classical ones.", "The remaining notes are on the crystal's structure and ground state.", "Without a U, the gap in r²SCAN+rVV10 of a compound with moments on an open d shell can be several times too narrow.", "r²SCAN+rVV10 can choose the wrong magnetic order, or give one to a crystal that really has none."], "caution": "Some of these results are doubtful; see the notes after them.", "values": {"neel_temperature_K": 24, "mean_field_temperature_K": 137, "curie_weiss_temperature_K": -137, "model_keeps_the_order": true, "magnon_bandwidth_meV": 15, "fastest_magnon_speed_km_per_s": 9.3, "slowest_magnon_speed_km_per_s": 0.11, "mean_spins_with_what_they_induce_μB": {"Mn": 4.94}, "chief_couplings": [{"pair": "Mn–Mn", "distance_Å": 4.17, "neighbours": 2, "spins": "opposed", "J_meV": -16.9}, {"pair": "Mn–Mn", "distance_Å": 8.09, "neighbours": 4, "spins": "opposed", "J_meV": -0.35}, {"pair": "Mn–Mn", "distance_Å": 9.47, "neighbours": 4, "spins": "half opposed", "J_meV": -0.21}]}, "structure": {"cell": {"a": 4.17, "b": 18.48, "c": 13.121}, "sites": [["Ba", "4a", 0, 0.1116, 0], ["Ba", "4a", 0, 0.127, 0.374], ["Mn", "4a", 0, 0.4389, 0.2429], ["Zr", "4a", 0, 0.2073, 0.6682], ["Se", "4a", 0, 0.0603, 0.6372], ["Se", "4a", 0, 0.2873, 0.0334], ["Se", "4a", 0, 0.3059, 0.3102], ["Se", "4a", 0, 0.3483, 0.6835], ["Se", "4a", 0, 0.5007, 0.4077]], "relaxed_in": "r²SCAN+rVV10", "starting_structure": "a calculated one from the Alexandria database"}, "ground_state": {"method": "r²SCAN+rVV10", "program": "dft", "energy_above_hull_meV_per_atom": 27, "magnetic_order": "antiferromagnetic"}, "notes_on_the_results": {"notes": ["In this calculation it is an insulator.", "All of one atom's couplings add up to: Mn +35.5 meV. In such a sum each counts as positive where it favours this order. The model fades them out between 7 and 14 Å, and each sum is of the faded ones, though the chief couplings are given whole. In the model, parallel spins lie 35 meV per spin above this order, with the structure held.", "This order isn't quite stable in the model, but cooling it in UppASD finds nothing that is lower by a thousandth of its energy.", "In one direction its order has next to no stiffness, since its layers or chains are hardly coupled or since couplings cancel, and a lone layer or chain of such spins never quite orders. So the Monte Carlo's figure is only an estimate: the temperature at which the order spreads across the finite sample that was simulated, or across one of its layers. Whether and where the real crystal orders would depend on its anisotropy and on quantum fluctuations, which are left out.", "The response is on a k-mesh of 32 points, with a smearing of 0.05 eV.", "For Cr, Mn, Fe and Ni, r²SCAN's couplings are usually too strong (judging by Alaei et al., arXiv:2504.15764). Classical spins order too low, which partly hides that in the temperature."]}, "run_times": {"this_property": ["r²SCAN single point (36 atoms, 20 k-points, spin-polarised, light settings): 23 s on 16 vCPUs (AMD EPYC).", "r²SCAN single point with exchange couplings (36 atoms, 32 k-points, spin-polarised): 14 min on 60 vCPUs (Intel Xeon).", "UppASD, classical Heisenberg Monte Carlo temperature scan with the model's ground state and spin waves (4 spins and 92 couplings per cell, supercells of some thousands of spins): 89 s on 2 vCPUs (AMD EPYC).", "UppASD, classical Heisenberg Monte Carlo temperature scan with the model's ground state and spin waves, repeated with runs 16 times as long (4 spins and 92 couplings per cell, supercells of some thousands of spins): 7.2 min on 4 vCPUs (AMD EPYC).", "Together these used 14 vCPU-hours."]}}